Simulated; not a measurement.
{"formula": "ZrAg", "space_group": "P4/nmm", "property": "surface energy and work function", "of": {"face": "(0 0 1)", "termination": "Ag, with Zr at 1.61 Å beneath it as cut"}, "method": {"name": "r²SCAN on a slab", "program": "dft", "known_error": "In our r²SCAN tests, work functions were 0.2 eV too low on average and up to 0.7 (37 faces of 16 crystals), and five elements' mean surface energies within 21% of measurement; compounds' are untested."}, "notes": ["The surface stress is rough: in our test on one face of a metal, it went from 0.8 to 1.9 N/m with the mesh and the thickness.", "The cut breaks 33.0 Ag–Ag (2.88 Å) and 16.5 Zr–Ag (3.10 Å) bonds per nm², for the two new faces together.", "The slab is bare and stoichiometric. A learned potential (PET-OMat) chose its cut and starting positions, from which r²SCAN relaxed it. A reconstruction may have been missed, and no other thickness was tried."], "structure": {"origin_choice": 2, "cell": {"a": 3.48, "c": 6.607}, "sites": [["Zr", "2c", 0.25, 0.25, 0.1443], ["Ag", "2c", 0.25, 0.25, 0.6128]], "relaxed_in": "r²SCAN", "starting_structure": "a measured one from the Crystallography Open Database", "slab": {"atoms": 8, "thickness_A": 13.2, "surface_cell": {"a": 3.48, "b": 3.48, "gamma": 90.0}}}, "values": {"surface_energy_J_per_m2": 1.3, "work_function_eV": 4.21, "tensile_surface_stress_averaged_over_directions_N_per_m": 2.5, "outer_atoms_move_out_from_slab_middle_A": {"Ag": 0.04}}, "ground_state": {"method": "r²SCAN", "program": "dft", "energy_above_hull_meV_per_atom": 0, "magnetic_order": "none"}, "run_times": {"this_property": ["The learned potential PET-OMat, first guess at the structure, which DFT may not use (4 atoms): 9 s on 4 vCPUs (AMD EPYC).", "The learned potential PET-OMat, screening and relaxations of candidate slabs, 3 runs (at most 112 atoms): from 22 s (1 face) to 1.7 min (14 faces) on 16 vCPUs, summing to 2.5 min.", "r²SCAN relaxation in a fixed cell (8 atoms, 121 k-points, cell with vacuum, 3 steps): 17 s on 4 vCPUs (AMD EPYC).", "r²SCAN relaxation in a fixed cell, 5 runs (cell with vacuum, 5 steps): from 19 s (16 atoms, 66 k-points) to 1.7 min (40 atoms, 33 k-points) on 16 vCPUs (AMD EPYC), summing to 4.6 min.", "r²SCAN single point, 6 runs: from 12 s (4 atoms, 2,560 k-points) to 45 s (8 atoms, 1,408 k-points) on 4 vCPUs (AMD EPYC), summing to 2.8 min.", "r²SCAN single point, 5 runs (cell with vacuum): from 21 s (16 atoms, 144 k-points) to 1.9 min (40 atoms, 64 k-points) on 16 vCPUs (AMD EPYC), summing to 5.5 min.", "Together these used 3.6 vCPU-hours.", "These runs were for 6 cuts of its faces together."]}}